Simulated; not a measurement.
{"step": "WO(OH)Cl2* → WO2Cl2* + H*", "face": "tetragonal WSi₂(112)", "about": "Part of a network of reactions for the thermal atomic layer deposition of WSi2 on itself. The slab was cut from the crystal at rev-vdW-DF2's lattice (a = 3.226, c = 7.858 Å), and is 8.4 Å thick, with its lowest 57% of atoms held and Si outermost. In rev-vdW-DF2 it had the lowest surface energy of 19 endings of 9 low-index faces that aren't polar, each in its smallest cell, at chemical potentials midway between those of the film's equilibria with its two neighbouring solids. In rev-vdW-DF2's tests of this slab with Cl, CO and an adatom, a finer k-mesh than the energies' moved an energy of adsorption by up to 0.005 eV (0.3%), a wider cell (where the site was the same) by 0.04 eV (2.4%), and more held layers by 0.09 eV (5.5%), where the percentages are of those energies' mean size. Its outer atoms shift off their symmetric places, in patterns that lie within 0.02 eV a cell of one another. The film is taken to be this form of the crystal, though it may grow in another, or be amorphous.", "method": "Plane-wave PAW DFT in our DFT code. rev-vdW-DF2 made the structures and vibrations, from starts that learned potentials proposed, and r²SCAN+rVV10, optB88-vdW and RPBE are single points on those structures. optB88-vdW is close kin to rev-vdW-DF2, so their agreement shows little, and RPBE has no dispersion, so it binds large fragments too weakly. A star marks what is adsorbed. Each fragment is alone in its cell on a clean face, where a film that grows is crowded and rough. Energies are electronic, with no zero-point energy unless they say so. The slab is W24Si60, with its lowest 48 atoms held, in a cell of 1.24 nm² by 25 Å, with a dipole correction. Its k-mesh is 2×2 shifted for structures and 3×3 for energies, which are extrapolated from a Gaussian smearing of 0.2 eV. Each energy had a search for lower electronic states. rev-vdW-DF2's also tested for a magnet, and the other methods have spin only where it found one. Wavenumbers are with the slab held still, so by the reduced mass the stretch of a bond to one of its atoms is too low, by up to about half where that atom is much the lighter. Reactants and products are each at their lowest found, and apart, from runs that aren't among those timed here. For a metal complex that any cycle doses, a whole silane, H2, O2, O3 and N2O, that is only among the forms in which it lands from the gas. Atoms count as bonded within 1.22 times the sum of their covalent radii plus 0.1 Å, and hollows of different stacking aren't told apart.", "search": "The learned potential PET-MAD began 18 scans and 40 guesses with the bonds half made, and refined the lowest, which it also tried at 24 other places. Another learned potential climbed from 32 copies of the lowest tops. DFT tried 1 of the lowest paths, and a lower one may exist. Moves between sites and conformers are taken to be faster than the step. One calculator jumped between all these structures, which is the likely cause of any warning on its trajectory's energy.", "known_errors": ["Against 15 barriers of small molecules on Ru, Rh, Ir and NiAl, derived from measurements (three are those of functionals that match molecular beams, one of them RPBE), the mean absolute error was 0.41 eV (46% of the mean size) in rev-vdW-DF2, 0.50 (55%) in r²SCAN+rVV10, 0.35 (39%) in optB88-vdW and 0.16 (18%) in RPBE. On average rev-vdW-DF2 put the 7 from the gas 0.56 eV (77%) too low, the 5 splittings on the surface 0.29 eV (31%) too low and the 3 recombinations 0.28 eV (22%) too high. In rev-vdW-DF2, 29 differences between them of over 0.2 eV (0.87 on average) were 58% off, and 86% had the right sign. So rev-vdW-DF2 missed our pass mark (0.2 eV and 25%, with differences under 50% off and 85% right in sign). RPBE met it. Trends between faces are barely tested. No measured case had a halogen, a precursor or a large ligand, or was on Mo or a silicide.", "In all 26 whole reactions that were checked against tabulated enthalpies (of metal halides, carbonyls and RuO₄), all four methods put the way from the gaseous precursor to the film too far uphill, by a mean 1.6 to 1.9 eV a molecule (47% to 57% of the mean size). Their spread doesn't show this error, and how it's shared among the steps is unknown.", "A random 162 steps were searched again on PET-MAD alone, about three times as hard and from another seed. In rev-vdW-DF2 its top was over 0.1 eV lower (about 14% of a typical barrier) in 24, and that much higher in 11. Only 10 of the lower ones were converged saddles that lead to the products, and those were at most 0.5 eV lower.", "As a test of the program alone, VASP made r²SCAN+rVV10 single points on the same structures for 1099 steps of smaller fragments without spin. Its barriers differed from our DFT code's by a mean 0.004 eV (0.6% of their mean size), and by at most 0.03."], "outcome": "The top is a saddle that was converged on DFT's forces, with a negative curvature along its mode. DFT relaxations from its two sides gave the structures before and after it. Those could stop at 0.05 eV/Å, so either may be a shelf and no true minimum.", "top_above_the_reactants_eV": {"rev-vdW-DF2": 0.75, "r²SCAN+rVV10": 0.87, "optB88-vdW": 0.74, "RPBE": 0.71, "range": "0.16 eV, 21% of their mean size (0.13 eV without RPBE)"}, "reaction_energy_eV": {"rev-vdW-DF2": -0.95, "r²SCAN+rVV10": -0.99, "optB88-vdW": -1.04, "RPBE": -1.1, "range": "0.15 eV, 15% of their mean size (0.09 eV without RPBE)", "signs": "agree"}, "rates": {"about": "By transition-state theory, at kT/h over the highest in free energy of the top and the two sides, with no tunnelling, diffusion or count of equivalent paths. Where two fragments meet, a constant is per site, and is to be multiplied by both coverages. The adsorbate's atoms vibrate harmonically on a rigid slab, with imaginary modes and those under 50 cm⁻¹ raised to that, which understates the entropy of what is loosely bound.", "°C": [200, 300, 400], "forward": {"rev-vdW-DF2_zero_point_change_to_the_top_eV": -0.18, "rev-vdW-DF2_prefactor_over_the_top_at_300_°C_per_s": "1.4e+13", "log10_rate_constant_per_s": {"rev-vdW-DF2": [7.0, 8.1, 8.9], "r²SCAN+rVV10": [5.7, 7.0, 8.0], "optB88-vdW": [7.1, 8.2, 9.0], "RPBE": [7.4, 8.5, 9.2], "range": [1.7, 1.5, 1.2], "range_without_RPBE": [1.4, 1.2, 1.0]}}, "backward": {"rev-vdW-DF2_zero_point_change_to_the_top_eV": -0.08, "rev-vdW-DF2_prefactor_over_the_top_at_300_°C_per_s": "8.3e+12", "log10_rate_constant_per_s": {"rev-vdW-DF2": [-4.3, -1.3, 0.9], "r²SCAN+rVV10": [-6.1, -2.7, -0.4], "optB88-vdW": [-5.2, -2.0, 0.3], "RPBE": [-5.5, -2.2, 0.1], "range": [1.8, 1.4, 1.3], "range_without_RPBE": [1.8, 1.4, 1.3]}}}, "in_rev-vdW-DF2": {"apart": {"WO(OH)Cl2*": "W to 5 Si and 2 W; Cl to 1 Si; O to 1 Si; O to 1 Si and 1 W", "WO2Cl2*": "W to 3 Si and 1 W; O to 1 Si (×2)", "H*": "H to 1 Si"}, "along_the_path": {"before": {"eV_against_the_top_on_the_structures_mesh": -0.73, "parting_O4–H5_Å": 0.98, "bonded": "W to 3 Si and 1 W; O to 1 Si (×2)"}, "top": {"eV_against_the_top_on_the_structures_mesh": 0.0, "parting_O4–H5_Å": 1.33, "bonded": "W to 3 Si and 1 W; O to 1 Si (×2); H to 1 Si"}, "after": {"eV_against_the_top_on_the_structures_mesh": -1.08, "parting_O4–H5_Å": 2.92, "bonded": "W to 3 Si and 1 W; O to 1 Si (×2); H to 1 Si"}}, "at_the_top": {"bonds_to_the_slab_Å": {"W1–W(s)": [2.54], "W1–Si(s)": [2.76, 2.8, 2.95], "O4–Si(s)": [1.72], "H5–Si(s)": [1.8], "O6–Si(s)": [1.69]}, "own_bonds_Å": {"W1–Cl2": 2.33, "W1–Cl3": 2.31, "W1–O4": 2.09, "W1–O6": 1.93}, "bader_charge_e": -1.81, "bader_charges_e": {"W1": 1.67, "Cl2": -0.5, "Cl3": -0.49, "O4": -1.31, "H5": 0.14, "O6": -1.32}, "work_function_eV": {"clean": 4.63, "with_it": 5.07}, "d_band_centre_of_the_bonded_atoms_when_clean_eV": -0.31, "largest_move_of_a_slab_atom_Å": 0.37, "wavenumbers_cm-1": "1376i 52 81 86 98 104 136 161 248 298 321 348 460 524 603 608 774 1080", "structure_Å": "W1 0.00 0.00 1.38; Cl2 1.13 -1.77 2.37; Cl3 -1.51 1.47 2.34; O4 -1.62 -1.32 1.48; H5 -2.76 -0.90 0.94; O6 1.59 1.04 1.72; W(s) 0.18 -0.22 -1.14; Si(s) -0.69 2.17 -0.51; Si(s) -1.18 -2.10 0.02; Si(s) 2.23 1.18 0.16; Si(s) -3.92 -1.11 -0.42"}}, "doubts": ["Some of these results are doubtful; see the notes after them."], "notes_on_the_results": {"doubts": ["WO(OH)Cl2* moves an atom of the slab by 1.51 Å, so it doesn't simply lie on the face as that was cut."]}, "run_times": ["a search for a fragment's poses with the learned potential PET-MAD (90 atoms): 830 s on 16 vCPUs (AMD EPYC).", "a search for a step's saddles with the learned potential PET-MAD (90 atoms): 1,418 s on 16 vCPUs (AMD EPYC).", "rev-vdW-DF2 search for a saddle and its ends in our DFT code, with the learned potential PET-MAD choosing the steps (90 atoms): 622 s on 16 vCPUs (AMD EPYC).", "rev-vdW-DF2 relaxation of a slab in our DFT code (84 atoms): 26 s on 16 vCPUs (AMD EPYC).", "rev-vdW-DF2 single point on a slab in our DFT code, with a search for lower electronic states, 3 runs (84 to 90 atoms): 16 to 293 s each on 16 vCPUs (AMD EPYC).", "r²SCAN+rVV10 single point on a slab in our DFT code, with a search for lower electronic states, 2 runs (84 to 90 atoms): 82 to 173 s each on 16 vCPUs (AMD EPYC).", "optB88-vdW single point on a slab in our DFT code, with a search for lower electronic states, 2 runs (84 to 90 atoms): 29 to 73 s each on 16 vCPUs (AMD EPYC).", "RPBE single point on a slab in our DFT code, with a search for lower electronic states, 2 runs (84 to 90 atoms): 19 to 37 s each on 16 vCPUs (AMD EPYC).", "searches for saddles and their ends with a learned potential, and not DFT (90 atoms): 25 s on one shared H100.", "rev-vdW-DF2 force constants of an adsorbate by finite differences in our DFT code (90 atoms): 658 s on 16 vCPUs (AMD EPYC)."]}